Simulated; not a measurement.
{"series": "Responses to fields and strains: AlN with 8 X on cation sites and 8 Si on cation sites, in a cell of 48 formula units, as a film at +1% strain", "what_changes": "the element X", "about": "These values are gathered from the members' own records, and the series may have further members that aren't given here. A pair of members is compared in the methods that have both. The methods disagree on it if two put it in opposite orders, each by more than any stated margin, and it's otherwise too close to tell if one is within that margin. Signs are counted likewise. A percentage is null where the mean size is within the margin. Agreement between methods doesn't show that they're right.", "quantities": [{"quantity": "the wurtzite phase's static permittivity along c", "methods_and_checks": ["DFT, for one domain at 0 K, from structures that the learned potential PET-MAD proposed. Each functional has its own relaxations. Against measurements, the static permittivity of stress-free cells in r²SCAN+rVV10 had errors of −35 to +15% (9 values) in AlN and its alloys."], "members": [{"member": "Mg", "r²SCAN+rVV10": 9.55, "r²SCAN": 9.58, "PBEsol": 10.27, "LDA": 9.99}, {"member": "Ca", "r²SCAN+rVV10": 10.79, "r²SCAN": 11.01, "PBEsol": 11.5, "LDA": 11.11}, {"member": "Zn", "r²SCAN+rVV10": 9.84, "r²SCAN": 9.88, "PBEsol": 10.55, "LDA": 10.24}], "agreement": {"margin": 0.05, "all methods": {"on_each_member's_sign": {"agree": 3, "disagree": 0}, "on_each_pair's_order": {"agree": 3, "disagree": 0}}, "r²SCAN against r²SCAN+rVV10": {"on_each_member's_sign": {"agree": 3, "disagree": 0}, "on_each_pair's_order": {"agree": 3, "disagree": 0}, "mean_difference": 0.0967, "mean_absolute_difference_as_percent_of_the_mean_size": 1.0, "mean_absolute_difference_in_changes_between_members_as_percent_of_their_mean_size": 15.3}, "PBEsol against r²SCAN+rVV10": {"on_each_member's_sign": {"agree": 3, "disagree": 0}, "on_each_pair's_order": {"agree": 3, "disagree": 0}, "mean_difference": 0.713, "mean_absolute_difference_as_percent_of_the_mean_size": 7.1, "mean_absolute_difference_in_changes_between_members_as_percent_of_their_mean_size": 0.8}, "LDA against r²SCAN+rVV10": {"on_each_member's_sign": {"agree": 3, "disagree": 0}, "on_each_pair's_order": {"agree": 3, "disagree": 0}, "mean_difference": 0.387, "mean_absolute_difference_as_percent_of_the_mean_size": 3.8, "mean_absolute_difference_in_changes_between_members_as_percent_of_their_mean_size": 9.7}}}, {"quantity": "the wurtzite phase's e33, in C/m²", "methods_and_checks": ["DFT, for one domain at 0 K, from structures that the learned potential PET-MAD proposed. Each functional has its own relaxations. Against measurements, the constants e of stress-free cells in r²SCAN+rVV10 had errors of −13 to +24% (14 values) in AlN and its alloys."], "members": [{"member": "Mg", "r²SCAN+rVV10": 1.64, "r²SCAN": 1.59, "PBEsol": 1.72, "LDA": 1.79}, {"member": "Ca", "r²SCAN+rVV10": 1.26, "r²SCAN": 1.13, "PBEsol": 1.4, "LDA": 1.52}, {"member": "Zn", "r²SCAN+rVV10": 1.37, "r²SCAN": 1.31, "PBEsol": 1.45, "LDA": 1.51}], "agreement": {"margin": 0.015, "all methods": {"on_each_member's_sign": {"agree": 3, "disagree": 0}, "on_each_pair's_order": {"agree": 2, "disagree": 0, "too_close_to_tell": 1}}, "r²SCAN against r²SCAN+rVV10": {"on_each_member's_sign": {"agree": 3, "disagree": 0}, "on_each_pair's_order": {"agree": 3, "disagree": 0}, "mean_difference": -0.08, "mean_absolute_difference_as_percent_of_the_mean_size": 5.6, "mean_absolute_difference_in_changes_between_members_as_percent_of_their_mean_size": 21.1}, "PBEsol against r²SCAN+rVV10": {"on_each_member's_sign": {"agree": 3, "disagree": 0}, "on_each_pair's_order": {"agree": 3, "disagree": 0}, "mean_difference": 0.1, "mean_absolute_difference_as_percent_of_the_mean_size": 7.0, "mean_absolute_difference_in_changes_between_members_as_percent_of_their_mean_size": 15.8}, "LDA against r²SCAN+rVV10": {"on_each_member's_sign": {"agree": 3, "disagree": 0}, "on_each_pair's_order": {"agree": 2, "disagree": 0, "too_close_to_tell": 1}, "mean_difference": 0.183, "mean_absolute_difference_as_percent_of_the_mean_size": 12.9, "mean_absolute_difference_in_changes_between_members_as_percent_of_their_mean_size": 31.6}}}, {"quantity": "the wurtzite phase's d33 with its plane clamped, in pm/V", "methods_and_checks": ["DFT, for one domain at 0 K, from structures that the learned potential PET-MAD proposed. Each functional has its own relaxations. Against measurements, the constants d of stress-free cells in r²SCAN+rVV10 had errors of −22 to +28% (9 values) in AlN and its alloys."], "members": [{"member": "Mg", "r²SCAN+rVV10": 5.12, "r²SCAN": 4.95, "PBEsol": 5.85, "LDA": 5.83}, {"member": "Ca", "r²SCAN+rVV10": 4.48, "r²SCAN": 4.08, "PBEsol": 5.38, "LDA": 5.56}, {"member": "Zn", "r²SCAN+rVV10": 3.76, "r²SCAN": 3.62, "PBEsol": 4.29, "LDA": 4.24}], "agreement": {"margin": 0.05, "all methods": {"on_each_member's_sign": {"agree": 3, "disagree": 0}, "on_each_pair's_order": {"agree": 3, "disagree": 0}}, "r²SCAN against r²SCAN+rVV10": {"on_each_member's_sign": {"agree": 3, "disagree": 0}, "on_each_pair's_order": {"agree": 3, "disagree": 0}, "mean_difference": -0.237, "mean_absolute_difference_as_percent_of_the_mean_size": 5.3, "mean_absolute_difference_in_changes_between_members_as_percent_of_their_mean_size": 19.1}, "PBEsol against r²SCAN+rVV10": {"on_each_member's_sign": {"agree": 3, "disagree": 0}, "on_each_pair's_order": {"agree": 3, "disagree": 0}, "mean_difference": 0.72, "mean_absolute_difference_as_percent_of_the_mean_size": 16.2, "mean_absolute_difference_in_changes_between_members_as_percent_of_their_mean_size": 27.2}, "LDA against r²SCAN+rVV10": {"on_each_member's_sign": {"agree": 3, "disagree": 0}, "on_each_pair's_order": {"agree": 3, "disagree": 0}, "mean_difference": 0.757, "mean_absolute_difference_as_percent_of_the_mean_size": 17.0, "mean_absolute_difference_in_changes_between_members_as_percent_of_their_mean_size": 44.1}}}, {"quantity": "the wurtzite phase's thickness coupling kt², in %", "methods_and_checks": ["DFT, for one domain at 0 K, from structures that the learned potential PET-MAD proposed. Each functional has its own relaxations. Against measurements, the coupling of stress-free cells in r²SCAN+rVV10 had errors of −4 to +94% (7 values) in AlN and its alloys."], "members": [{"member": "Mg", "r²SCAN+rVV10": 9.0, "r²SCAN": 8.5, "PBEsol": 10.0, "LDA": 10.6}, {"member": "Ca", "r²SCAN+rVV10": 5.6, "r²SCAN": 4.5, "PBEsol": 6.9, "LDA": 7.9}, {"member": "Zn", "r²SCAN+rVV10": 5.6, "r²SCAN": 5.1, "PBEsol": 6.2, "LDA": 6.6}], "agreement": {"margin": 0.15, "all methods": {"on_each_member's_sign": {"agree": 3, "disagree": 0}, "on_each_pair's_order": {"agree": 2, "disagree": 1}}, "r²SCAN against r²SCAN+rVV10": {"on_each_member's_sign": {"agree": 3, "disagree": 0}, "on_each_pair's_order": {"agree": 2, "disagree": 0, "too_close_to_tell": 1}, "mean_difference": -0.7, "mean_absolute_difference_as_percent_of_the_mean_size": 10.4, "mean_absolute_difference_in_changes_between_members_as_percent_of_their_mean_size": 17.6}, "PBEsol against r²SCAN+rVV10": {"on_each_member's_sign": {"agree": 3, "disagree": 0}, "on_each_pair's_order": {"agree": 2, "disagree": 0, "too_close_to_tell": 1}, "mean_difference": 0.967, "mean_absolute_difference_as_percent_of_the_mean_size": 14.4, "mean_absolute_difference_in_changes_between_members_as_percent_of_their_mean_size": 20.6}, "LDA against r²SCAN+rVV10": {"on_each_member's_sign": {"agree": 3, "disagree": 0}, "on_each_pair's_order": {"agree": 2, "disagree": 0, "too_close_to_tell": 1}, "mean_difference": 1.63, "mean_absolute_difference_as_percent_of_the_mean_size": 24.3, "mean_absolute_difference_in_changes_between_members_as_percent_of_their_mean_size": 38.2}}}, {"quantity": "the wurtzite phase's C33, in GPa", "methods_and_checks": ["DFT, for one domain at 0 K, from structures that the learned potential PET-MAD proposed. Each functional has its own relaxations. Against measurements, the stiffness of stress-free cells in r²SCAN+rVV10 had errors of −16 to +14% (19 values) in AlN and its alloys."], "members": [{"member": "Mg", "r²SCAN+rVV10": 321.0, "r²SCAN": 321.0, "PBEsol": 294.0, "LDA": 308.0}, {"member": "Ca", "r²SCAN+rVV10": 282.0, "r²SCAN": 278.0, "PBEsol": 260.0, "LDA": 274.0}, {"member": "Zn", "r²SCAN+rVV10": 363.0, "r²SCAN": 362.0, "PBEsol": 337.0, "LDA": 356.0}], "agreement": {"margin": 1.5, "all methods": {"on_each_member's_sign": {"agree": 3, "disagree": 0}, "on_each_pair's_order": {"agree": 3, "disagree": 0}}, "r²SCAN against r²SCAN+rVV10": {"on_each_member's_sign": {"agree": 3, "disagree": 0}, "on_each_pair's_order": {"agree": 3, "disagree": 0}, "mean_difference": -1.67, "mean_absolute_difference_as_percent_of_the_mean_size": 0.5, "mean_absolute_difference_in_changes_between_members_as_percent_of_their_mean_size": 4.9}, "PBEsol against r²SCAN+rVV10": {"on_each_member's_sign": {"agree": 3, "disagree": 0}, "on_each_pair's_order": {"agree": 3, "disagree": 0}, "mean_difference": -25.0, "mean_absolute_difference_as_percent_of_the_mean_size": 7.8, "mean_absolute_difference_in_changes_between_members_as_percent_of_their_mean_size": 6.2}, "LDA against r²SCAN+rVV10": {"on_each_member's_sign": {"agree": 3, "disagree": 0}, "on_each_pair's_order": {"agree": 3, "disagree": 0}, "mean_difference": -9.33, "mean_absolute_difference_as_percent_of_the_mean_size": 2.9, "mean_absolute_difference_in_changes_between_members_as_percent_of_their_mean_size": 7.4}}}]}